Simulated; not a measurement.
{"formula": "Li4Cr3VO8", "space_group": "P2/m", "property": "refractive index and optical absorption", "method": {"name": "r²SCAN+U by independent particles, moved to HSE06's gap, without excitons, local fields, phonons or spin–orbit coupling", "program": "dft", "known_error": "We have no test on magnets, and in our tests on 54 other crystals with direct gaps over 1.2 eV, it missed the refractive index measured below the gap by 3% on average."}, "notes": ["In a magnet one shift for all transitions is crude, and those within an ion's own shell, which colour many such crystals, are missing. Its magnetic order, with its orbitals, has less symmetry than the given structure, and so adds to any difference between polarisations. Domains, or warmth, would average that part out.", "The onsets share the error of HSE06's gap. In our tests on 44 magnetic insulators of 3d metals, HSE06 missed the measured gap, mostly an edge of absorption, by 0.7 eV on average, and was usually too wide.", "The remaining notes are on the crystal's structure and ground state.", "In our tests on oxides, the gap in r²SCAN with a U missed measured ones by 0.5 eV on average, and was about as often too wide as too narrow.", "r²SCAN+U can choose the wrong magnetic order, or give one to a crystal that really has none."], "caution": "The crystal's structure or ground state is in some doubt; see the notes after the results.", "structure": {"cell": {"a": 5.035, "b": 5.824, "c": 5.088, "beta": 109.35}, "sites": [["Li", "1a", 0, 0, 0], ["Li", "1b", 0, 0.5, 0], ["Li", "2j", 0.5, 0.2463, 0], ["Cr", "1g", 0.5, 0, 0.5], ["Cr", "2k", 0, 0.2494, 0.5], ["V", "1h", 0.5, 0.5, 0.5], ["O", "2m", 0.2438, 0, 0.7266], ["O", "2n", 0.2359, 0.5, 0.7294], ["O", "4o", 0.2571, 0.2477, 0.2724]], "relaxed_in": "r²SCAN+U (U = 1 eV on Cr and 1 eV on V)", "starting_structure": "a calculated one from the Materials Project"}, "values": {"refractive_index_at_long_wavelengths": 2.03, "electronic_permittivity": 4.11, "refractive_index_at_589_nm": 2.07, "refractive_index_at_589_nm_by_polarisation": {"perpendicular to the ab plane": 1.95, "along a": 2.12, "along b": 2.14}, "birefringence_at_long_wavelengths": 0.164, "birefringence_at_589_nm": 0.184, "abbe_number": 32, "onset_of_direct_absorption_at_1_per_μm_eV": 4.01, "onset_above_band_gap_eV": 0.89, "onset_of_direct_absorption_at_10_per_μm_eV": 5.04, "direct_absorption_at_589_nm_per_μm": 0, "efficiency_of_an_ideal_solar_cell_0.5_μm_thick_by_direct_absorption_percent": 0.3}, "ground_state": {"method": "r²SCAN+U", "program": "dft", "energy_above_hull_meV_per_atom": 5, "magnetic_order": "antiferromagnetic", "kind_of_order_is_decided_in_this_method": false}, "notes_on_the_results": {"notes": ["Every transition is moved up by 1.50 eV, which makes the least direct gap 3.12 eV, as in HSE06. That is also its band gap. The calculated cell, of 32 atoms, is nearly 8 copies of a smaller one, whose bands it folds together, so the least direct gap here may be an indirect gap of that smaller cell.", "The transition across r²SCAN+U's least direct gap is forbidden or nearly so: its Kane energy 2|p|²/m is under 0.01 eV. No transition at that point up to 3.0 eV higher has a mean Kane energy of 1 eV.", "Direct absorption that is under 1 per μm, but can still matter in a thick piece, begins at the least direct gap of 3.12 eV.", "Some polarisation reaches 1 per μm at 3.99 eV, and at 4.36 eV all of them do, a spread of 0.37 eV. The first polarisation lies along b and the last nearly perpendicular to the ab plane, 90° apart.", "Up to 10 eV, the mean ε₂, smoothed by 0.1 eV, has peaks of 2.2 at 6.2 eV and 6.4 at 8.5 eV.", "Sunlight (AM1.5G) offers 1.3 mA/cm² above the band gap of 3.12 eV, of which a film 500 nm thick on a mirror, with no reflection at its front, absorbs 0.1. With only the radiative loss of a perfect absorber with that gap, a film's efficiency would be 0.3%.", "The remaining notes are on the crystal's structure and ground state.", "The magnetic order is undecided, since the lowest states are too close to rank with confidence.", "The gap depends on the order: in r²SCAN+U and on the same k-points, another state, with a net moment of 1.0 μB per formula unit, has a gap that is 0.28 eV narrower.", "In its magnetic order, a distortion shifts atoms by up to 0.02 Å, which is averaged out in the structure that is given."]}, "run_times": {"this_property": ["HSE06 single point with band energies (32 atoms, 36 k-points, bands at 4 k-points, spin-polarised): 2.5 min on 16 vCPUs (Intel Xeon).", "r²SCAN+U single point with independent-particle optics (32 atoms, 160 k-points, 228 bands, k·p interpolation between the k-points, spin-polarised): 1.7 min on 16 vCPUs (AMD EPYC).", "r²SCAN+U single point with independent-particle optics (32 atoms, 160 k-points, 1 k-point for the optics, 81 empty bands, spin-polarised): 3.1 min on 16 vCPUs (Intel Xeon).", "Together these used 1.9 vCPU-hours."]}}